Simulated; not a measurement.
{"formula": "Sc3MgFe8", "space_group": "R3m", "property": "Bader charges", "method": {"name": "r²SCAN, with Bader's analysis of the density", "program": "our DFT code", "known_error": "In our tests on over 100 crystals, our DFT code's and VASP's mean charges of an element differed by 0.01 e in the median, and by about 0.3 e at most, in perchlorates, where our DFT code's match a calculation with all the electrons."}, "notes": ["Sites are numbered by element in the order of the structure's list, and are given only where an element's atoms differ by 0.05 e or more.", "A Bader charge is not an oxidation state: in a salt it's usually smaller, and in an alloy it also counts how the atoms share the space.", "Our own script averages the atoms' charges, and gives any maximum of the density on a bond between two like atoms of a non-metal or metalloid to those atoms.", "Electrons between the atoms, as in an electride, count as an atom's unless the density has a maximum there.", "The remaining notes are on the crystal's structure and ground state.", "r²SCAN puts the magnetic metals Cr, Fe and Co too low in energy beside many of their compounds, so one that has been made can seem unstable, most of all where that element is among its competing phases.", "r²SCAN can give a metal moments that are too large, or that the real one lacks, and can choose the wrong order."], "values": {"mean_charges_e": {"Sc": 1.44, "Mg": 1.53, "Fe": -0.73}, "charges_of_unlike_sites_e": {"Fe1": -0.8, "Fe2": -0.67, "Fe3": -0.72, "Fe4": -0.74}, "mean_basin_volumes_Å3": {"Sc": 11.2, "Mg": 6.0, "Fe": 17.0}}, "structure": {"cell": {"a": 4.986, "c": 24.427}, "sites": [["Sc", "3a", 0, 0, 0], ["Sc", "3a", 0, 0, 0.1255], ["Sc", "3a", 0, 0, 0.5014], ["Mg", "3a", 0, 0, 0.626], ["Fe", "3a", 0, 0, 0.314], ["Fe", "3a", 0, 0, 0.813], ["Fe", "9b", 0.1656, 0.8344, 0.3964], ["Fe", "9b", 0.1666, 0.8334, 0.8962]], "relaxed_in": "r²SCAN", "starting_structure": "a guess, made by putting other elements into a known structure and scaling its cell"}, "ground_state": {"method": "r²SCAN", "program": "our DFT code", "energy_above_hull_meV_per_atom": 39, "magnetic_order": "ferrimagnetic"}, "run_times": {"this_property": ["Our DFT code, r²SCAN single point with Bader charges (12 atoms, 512 k-points, spin-polarised): 54 s on 16 vCPUs (AMD EPYC)."]}}